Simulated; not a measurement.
{"formula": "Mn2FeAl", "space_group": "Imm2", "property": "relaxed structure and formation energy", "method": {"name": "r²SCAN", "program": "dft", "known_error": "On magnetic metals in our tests, it missed measured formation enthalpies by 0.08 eV per atom and volumes by 2% on average. Its competing phases and elements may have used one too. Put on one zero, their energies agreed within 0.13 meV per atom in nine of ten, but about one magnetic run in fifty ended in another state."}, "notes": ["A learned potential took the relaxation's first steps, and DFT finished it. No distortion of lower symmetry was looked for, except any that an order of spins or orbitals brings, so the crystal may be unstable against one.", "The hull is built from a list of measured and predicted phases of these elements, in the same method. Most of those were relaxed by a learned potential and then loosely by DFT, which in a few left the potential's cell as it was.", "In our tests the cohesive energies of 22 transition metals missed by 0.4 eV per atom on average, and a compound carries its elements' errors in proportion.", "The states at the Fermi level are averaged over about 0.1 eV.", "A label such as Mn1 counts that element's sites, in the structure's order.", "The formation energy is relative to antiferromagnetic δ-Mn (lower in r²SCAN than its usual form), ferromagnetic bcc Fe and fcc Al.", "r²SCAN puts the magnetic metals Cr, Fe and Co too low in energy beside many of their compounds, so one that has been made can seem unstable, most of all where that element is among its competing phases. In our tests, the formation energies of CoSb, Co₂P, Zr₂Co, HfCo₂, FeGe, FeSi and Cr₃Si lay about 0.1 to 0.2 eV per atom above measured ones, but those of Pt's alloys with Cr or Fe (CrPt₃, FePt, FePt₃ and Fe₃Pt) lay about as far below.", "r²SCAN can give a metal moments that are too large, or that the real one lacks, and can choose the wrong order.", "r²SCAN's large moments on Mn made several metals' volumes over 5% too large in our tests."], "values": {"formation_energy_eV_per_atom": -0.162, "energy_above_hull_meV_per_atom": 25, "cohesive_energy_eV_per_atom": 3.84, "band_gap_eV": 0.0, "states_at_fermi_level_per_eV_per_atom": 0.42, "unenhanced_sommerfeld_coefficient_mJ_per_K2_per_mol_of_atoms": 0.99, "density_g_per_cm3": 6.18, "volume_Å3_per_atom": 12.95, "magnetic_order": "antiferromagnetic", "kind_of_order_is_decided_in_this_method": true, "net_moment_μB_per_formula_unit": 0.0, "dimensions_of_bonding": 3, "is_polar": true, "nearest_neighbours_Å": {"Mn–Fe": 2.5, "Mn–Mn": 2.56, "Fe–Al": 2.58}, "neighbours": {"Mn1": "4 Mn (2 at 2.56 and 2 at 2.75 Å), 4 Al (2 at 2.58 and 2 at 2.73 Å) and 4 Fe at 2.63 Å [cuboctahedron]", "Mn2": "4 Fe (2 at 2.50 and 2 at 2.80 Å), 4 Mn (2 at 2.56 and 2 at 2.75 Å) and 4 Al at 2.63 Å [cuboctahedron]", "Fe": "8 Mn (2 at 2.50, 4 at 2.63 and 2 at 2.80 Å) and 4 Al (2 at 2.58 and 2 at 2.73 Å) [cuboctahedron]", "Al": "4 Fe (2 at 2.58 and 2 at 2.73 Å) and 8 Mn (2 at 2.58, 4 at 2.63 and 2 at 2.73 Å) [cuboctahedron]"}, "shortest_distances_of_other_pairs_Å": {"Fe–Fe": 3.42, "Al–Al": 3.42}, "lowest_mixture_of_other_formulas": [{"formula": "Mn3Al", "space_group": "I4/mmm", "share_of_atoms": 0.667, "formation_energy_eV_per_atom": -0.186, "structure_is_from": "our own calculations"}, {"formula": "Fe3Al", "space_group": "R-3m", "share_of_atoms": 0.333, "formation_energy_eV_per_atom": -0.188, "structure_is_from": "our own calculations"}], "energy_above_that_mixture_meV_per_atom": 25}, "structure": {"cell": {"a": 3.42, "b": 3.987, "c": 7.6}, "sites": [["Mn", "2a", 0, 0, 0], ["Mn", "2b", 0, 0.5, 0.2493], ["Fe", "2a", 0, 0, 0.5086], ["Al", "2b", 0, 0.5, 0.7543]], "relaxed_in": "r²SCAN", "before_relaxation": {"source": "a calculated one from the Alexandria database", "space_group": "F-43m", "cell": {"a": 5.744}, "sites": [["Mn", "4a", 0, 0, 0], ["Mn", "4c", 0.25, 0.25, 0.25], ["Fe", "4b", 0.5, 0.5, 0.5], ["Al", "4d", 0.75, 0.75, 0.75]]}}, "notes_on_the_results": {"notes": ["The crystal's relaxation began in space group F-43m with 4 atoms in the primitive cell, and didn't keep that symmetry.", "Another structure of this formula, one built by analogy with a form of Co₂FeAl, in space group Fm-3m, lies 34 meV per atom above the crystal."]}, "run_times": {"relaxation_and_ground_state": ["The learned potential PET-OMat, first guess at the structure, which DFT may not use (4 atoms): 8 s on 4 vCPUs (Intel Xeon).", "r²SCAN single point, 16 runs (spin-polarised): from 4 s (4 atoms, 1,024 k-points, light settings) to 49 s (8 atoms, 512 k-points, light settings) on 4 vCPUs, summing to 4.9 min.", "r²SCAN relaxation, 9 runs (spin-polarised): from 12 s (4 atoms, 9×9×9 k-mesh, 6 steps) to 4.3 min (8 atoms, 360 k-points, 8 steps) on 4 vCPUs, summing to 11 min.", "r²SCAN single point with band energies (8 atoms, 880 k-points, bands at 366 k-points, spin-polarised): 97 s on 4 vCPUs (Intel Xeon Platinum 8488C).", "Together these used 72 vCPU-minutes."]}}